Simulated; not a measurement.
{"material": "amorphous SiO₂/largely crystalline HfO₂ with an oxide layer of Tc", "family": "dipole layers between amorphous silica and largely crystalline hafnia", "design": {"dopant": "Tc", "codopant": null, "share": 50}, "added_cations_1e14_per_cm2": {"Tc": 7.26}, "method": "Learned potentials made this structure. NEP89 quenched the two films, and PET-MAD relaxed them, and then, with every mass set to 25 u, melted the middle of the stack at 5000 K, held it at 3200 K for 4.5 ps, cooled it to 1400 K in 9 ps and then to 100 K, and relaxed it. r²SCAN at 500 eV (PAW, Γ point, dipole correction) then relaxed it for up to 12 steps, towards 0.12 eV/Å. Atoms tagged 0 stayed where the potentials put them, and those tagged 2 moved as one body. The undoped stacks' and crystalline oxides' values were calculated beforehand in the DFT code, with the same PAW files. A threshold shift is the vacuum step of a blank, which is the same stack with a layer of HfO₂, less this stack's. In trials with Tc alone, no chain of bonds joined the silica to the hafnia in 8 of 11 cells. The shift of such a cell is that of two separate faces with the oxide between them, and not of a bonded gate stack.", "check_against_measurements": "This method missed its check: for six elements, differences between mean shifts were 0.32 V off, where 0.25 was allowed and predicting no change gives 0.44. That supports a large change's direction, and not its size. The other quantities are unchecked. No measured shift was compared for Tc.", "limits": "There is no silicon channel, gate metal or fixed charge, and the layer was put at the interface by hand. The potentials have no explicit long-range electrostatics. PET-MAD's energies favour large dipoles more than r²SCAN's do, so it probably exaggerates differences between layers. The slab's free faces can set its gap. The melt's height is fixed by an assumed volume for each oxide, which the added thickness mostly repeats.", "note": "This is one small glass. Its step scatters from glass to glass by 0.6 to 1.2 V, depending on the layer, so only the mean of many is a prediction. A state's shares are as the DFT code divides it among the atoms, and another division would give other shares.", "zero_of_the_shifts": "The blank only adds HfO₂ to HfO₂, which should shift nothing, yet its vacuum step lies 0.26 ± 0.05 V from that of the stack with no layer, for an unknown cause. So the zero of these shifts is unsure by about that much, and those from the blank were mostly more negative than the measured ones.", "left_out_of_the_mean_because": "the gap was under 0.2 eV", "r2SCAN": {"vacuum_step_hafnia_less_silica_eV": -1.724, "slab_gap_eV": 0.066, "highest_filled_state_shares": {"O": 0.38, "Si": 0.0, "Hf": 0.03, "Tc": 0.59}, "lowest_empty_state_shares": {"O": 0.47, "Si": 0.0, "Hf": 0.03, "Tc": 0.5}, "threshold_shift_V": 0.726, "largest_force_left_eV_per_angstrom": 0.239, "dopants": {"Tc": {"effective_coordination_number": 3.8, "oxygen_bond_angstrom": 1.727, "share_of_its_oxygens_on_Si": 0.0, "share_of_its_oxygens_on_Hf": 0.53}}, "Si_O_Si_bridges": 47, "oxygens_on_one_Si": 2, "O_O_bonds": 1}, "structure_from_the_learned_potentials": {"cell_angstrom": [10.5, 10.5, 33.0], "elements": "O O Si Si Si Si O Si O O O Si O O O O O O O O Si Si Si Si O O O O O O O Si O O O O O O Si O Si O O O Si Si Si Si O O Si Si Si O O O Si O O O O O O Si Si Si O O O O O O Hf O O O Hf O Hf O O Hf Hf O Hf O O O O Hf O Hf Hf O O O O O O O O O O O O O O O O Hf O O Hf Hf O Hf O O O O Hf Hf Hf O Hf Hf Hf Hf O O O O O O Hf O O O O Hf Hf O O Hf O Tc Tc O O O O Tc O O O Tc O O O O O O O O O O O Tc O O O Tc O O Tc Tc O O O O", "tags": "010000111110011101010010010000100010011011011011111011111011000100110000112111222221222122211122112221212111111212222112121212211211222112112121111111111111111111111111111111111111", "positions_angstrom": [[1.488, 1.186, 7.221], [3.711, 1.508, 10.133], [5.208, 3.607, 6.565], [2.001, 6.512, 8.786], [0.108, 1.765, 7.916], [2.524, 10.424, 6.995], [0.39, 3.818, 11.291], [8.168, 1.154, 12.027], [3.701, 3.236, 12.092], [4.015, 0.557, 12.583], [7.082, 2.298, 12.335], [10.142, 4.735, 8.216], [2.964, 9.984, 8.514], [9.59, 8.983, 10.712], [4.64, 9.607, 10.537], [7.871, 10.386, 12.985], [0.076, 7.246, 5.422], [8.472, 7.877, 12.906], [6.92, 10.474, 6.434], [5.679, 8.941, 13.036], [5.449, 0.636, 6.768], [6.545, 5.991, 6.707], [4.386, 4.685, 11.916], [3.738, 6.014, 6.43], [5.057, 3.62, 8.182], [6.674, 3.845, 10.199], [7.717, 6.801, 5.951], [5.443, 2.107, 6.088], [2.614, 6.814, 5.598], [1.752, 9.341, 6.064], [2.183, 7.191, 10.248], [5.653, 4.68, 9.245], [9.348, 0.839, 7.406], [1.266, 7.563, 7.79], [7.08, 8.742, 10.975], [9.539, 5.99, 7.395], [3.376, 6.123, 8.015], [3.202, 8.499, 12.372], [9.632, 4.801, 10.999], [9.103, 8.836, 6.537], [4.41, 9.525, 12.156], [0.231, 1.758, 9.555], [10.342, 3.314, 7.435], [9.688, 1.67, 12.106], [7.02, 3.814, 11.784], [9.23, 7.217, 6.351], [3.305, 1.727, 11.689], [7.242, 8.932, 12.585], [4.512, 5.147, 10.34], [9.17, 4.479, 9.477], [0.377, 2.193, 11.135], [4.172, 0.146, 9.393], [2.114, 7.444, 11.867], [8.45, 4.487, 12.039], [9.896, 6.375, 11.117], [0.714, 8.023, 12.456], [9.741, 7.81, 11.844], [7.96, 9.428, 8.631], [1.707, 1.574, 11.784], [8.0, 0.662, 10.489], [6.523, 4.466, 6.139], [3.907, 4.44, 6.002], [3.986, 0.092, 6.248], [8.181, 9.59, 10.166], [1.427, 7.761, 6.173], [8.323, 10.082, 7.204], [5.87, 4.625, 12.559], [2.281, 5.968, 12.607], [5.176, 6.732, 6.24], [1.083, 5.178, 8.826], [6.45, 5.825, 8.358], [5.37, 0.556, 8.387], [9.528, 9.472, 22.177], [5.509, 1.323, 20.058], [7.509, 4.18, 25.756], [8.608, 8.599, 20.507], [7.642, 1.438, 23.445], [9.161, 5.515, 23.914], [7.51, 7.961, 27.135], [0.514, 6.714, 25.554], [4.009, 4.186, 25.765], [5.76, 5.296, 26.039], [4.007, 7.964, 27.141], [6.681, 5.141, 17.597], [5.76, 0.052, 26.048], [0.509, 4.185, 25.765], [9.259, 1.415, 27.528], [8.398, 0.595, 16.002], [2.258, 1.42, 27.535], [4.009, 2.716, 27.159], [5.759, 1.417, 27.525], [0.347, 6.732, 23.412], [9.118, 4.163, 22.186], [5.792, 8.026, 24.182], [2.259, 9.112, 27.572], [2.259, 3.864, 27.578], [2.562, 4.866, 20.036], [9.269, 2.684, 20.727], [9.256, 3.86, 27.577], [0.512, 9.439, 25.755], [4.002, 1.467, 25.572], [5.726, 5.396, 23.875], [2.258, 6.67, 27.519], [0.192, 7.12, 19.541], [7.508, 1.462, 25.57], [7.689, 5.547, 21.824], [4.205, 7.009, 18.166], [3.392, 0.551, 21.609], [1.985, 2.264, 18.869], [7.687, 1.634, 19.892], [5.728, 0.752, 23.788], [3.997, 6.715, 25.555], [2.376, 4.363, 22.317], [0.511, 7.962, 27.14], [5.761, 9.108, 27.567], [2.259, 0.058, 26.053], [7.509, 9.435, 25.749], [2.273, 2.967, 23.834], [9.471, 2.735, 23.54], [4.007, 9.439, 25.755], [5.801, 4.51, 21.87], [0.509, 2.715, 27.16], [3.861, 1.573, 23.489], [9.26, 6.665, 27.507], [0.444, 1.602, 20.156], [9.259, 5.296, 26.039], [2.259, 5.302, 26.044], [7.394, 6.802, 23.441], [0.145, 4.17, 18.937], [5.762, 3.862, 27.578], [7.923, 0.49, 21.626], [7.135, 3.182, 22.701], [5.757, 6.668, 27.506], [0.511, 1.467, 25.573], [7.509, 2.713, 27.156], [0.401, 5.208, 22.041], [0.606, 8.245, 22.207], [9.258, 9.105, 27.565], [5.254, 5.098, 19.935], [0.7, 1.661, 23.468], [9.261, 0.052, 26.048], [9.134, 3.23, 16.33], [7.507, 6.709, 25.551], [4.586, 6.972, 20.216], [9.314, 0.185, 23.9], [9.456, 1.642, 16.772], [4.32, 0.092, 20.203], [3.258, 8.255, 23.164], [0.322, 0.498, 21.824], [0.531, 1.29, 16.31], [1.287, 2.758, 21.563], [7.711, 8.552, 18.984], [4.433, 3.549, 17.993], [2.161, 5.738, 23.869], [5.12, 9.085, 20.456], [4.885, 7.64, 16.622], [3.723, 5.841, 12.868], [3.393, 10.478, 18.813], [8.926, 8.028, 23.432], [6.583, 7.28, 19.362], [1.67, 8.258, 17.643], [9.415, 1.382, 18.639], [4.261, 3.207, 22.267], [2.74, 7.965, 20.214], [6.789, 3.445, 20.245], [6.295, 8.538, 17.074], [2.14, 4.704, 17.195], [4.401, 7.102, 23.512], [3.795, 8.659, 15.858], [0.623, 9.97, 19.562], [5.751, 7.164, 22.003], [6.001, 3.921, 18.508], [5.256, 6.398, 15.561], [3.873, 5.826, 21.946], [1.292, 8.351, 19.262], [1.808, 4.036, 18.689], [2.277, 0.378, 23.949], [7.256, 10.241, 18.914], [8.842, 8.147, 17.825], [6.956, 2.477, 18.058]]}, "structure_after_r2SCAN": {"cell_angstrom": [10.5, 10.5, 33.0], "elements": "O O Si Si Si Si O Si O O O Si O O O O O O O O Si Si Si Si O O O O O O O Si O O O O O O Si O Si O O O Si Si Si Si O O Si Si Si O O O Si O O O O O O Si Si Si O O O O O O Hf O O O Hf O Hf O O Hf Hf O Hf O O O O Hf O Hf Hf O O O O O O O O O O O O O O O O Hf O O Hf Hf O Hf O O O O Hf Hf Hf O Hf Hf Hf Hf O O O O O O Hf O O O O Hf Hf O O Hf O Tc Tc O O O O Tc O O O Tc O O O O O O O O O O O Tc O O O Tc O O Tc Tc O O O O", "tags": "010000111110011101010010010000100010011011011011111011111011000100110000112111222221222122211122112221212111111212222112121212211211222112112121111111111111111111111111111111111111", "positions_angstrom": [[1.488, 1.186, 7.221], [3.706, 1.505, 10.131], [5.208, 3.607, 6.565], [2.001, 6.512, 8.786], [0.108, 1.765, 7.916], [2.524, 10.424, 6.995], [0.385, 3.825, 11.282], [8.163, 1.165, 12.016], [3.709, 3.233, 12.087], [4.002, 0.557, 12.583], [7.086, 2.312, 12.34], [10.142, 4.735, 8.216], [2.964, 9.984, 8.514], [9.588, 9.0, 10.719], [4.649, 9.612, 10.538], [7.87, 10.395, 12.971], [0.076, 7.246, 5.422], [8.477, 7.89, 12.906], [6.92, 10.474, 6.434], [5.685, 8.965, 13.033], [5.449, 0.636, 6.768], [6.545, 5.991, 6.707], [4.388, 4.682, 11.909], [3.738, 6.014, 6.43], [5.057, 3.62, 8.182], [6.675, 3.849, 10.203], [7.717, 6.801, 5.951], [5.443, 2.107, 6.088], [2.614, 6.814, 5.598], [1.752, 9.341, 6.064], [2.178, 7.193, 10.248], [5.653, 4.68, 9.245], [9.348, 0.839, 7.406], [1.266, 7.563, 7.79], [7.083, 8.743, 10.972], [9.539, 5.99, 7.395], [3.376, 6.123, 8.015], [3.216, 8.489, 12.367], [9.631, 4.813, 10.995], [9.103, 8.836, 6.537], [4.411, 9.531, 12.153], [0.227, 1.757, 9.553], [10.342, 3.314, 7.435], [9.683, 1.673, 12.09], [7.021, 3.827, 11.788], [9.23, 7.217, 6.351], [3.301, 1.73, 11.684], [7.246, 8.939, 12.58], [4.511, 5.147, 10.337], [9.165, 4.491, 9.476], [0.376, 2.202, 11.126], [4.172, 0.146, 9.393], [2.114, 7.45, 11.863], [8.451, 4.501, 12.039], [9.889, 6.39, 11.108], [0.718, 8.029, 12.453], [9.744, 7.821, 11.843], [7.96, 9.428, 8.631], [1.703, 1.585, 11.782], [7.977, 0.668, 10.484], [6.523, 4.466, 6.139], [3.907, 4.44, 6.002], [3.986, 0.092, 6.248], [8.178, 9.599, 10.163], [1.427, 7.761, 6.173], [8.323, 10.082, 7.204], [5.868, 4.637, 12.563], [2.279, 5.971, 12.604], [5.176, 6.732, 6.24], [1.083, 5.178, 8.826], [6.45, 5.825, 8.358], [5.37, 0.556, 8.387], [9.729, 9.679, 21.954], [5.721, 1.593, 19.661], [7.707, 4.406, 25.505], [8.755, 8.856, 20.316], [7.845, 1.672, 23.192], [9.342, 5.724, 23.648], [7.708, 8.187, 26.884], [0.713, 6.94, 25.302], [4.208, 4.411, 25.514], [5.958, 5.522, 25.788], [4.206, 8.19, 26.89], [6.899, 5.473, 17.378], [5.958, 0.278, 25.797], [0.708, 4.41, 25.514], [9.457, 1.641, 27.277], [8.628, 0.563, 15.835], [2.457, 1.646, 27.284], [4.207, 2.942, 26.908], [5.958, 1.643, 27.274], [0.53, 6.914, 23.148], [9.27, 4.402, 21.905], [6.063, 8.297, 24.036], [2.458, 9.338, 27.321], [2.458, 4.09, 27.327], [2.575, 5.147, 19.725], [9.573, 2.941, 20.386], [9.454, 4.086, 27.326], [0.71, 9.664, 25.504], [4.2, 1.692, 25.321], [5.974, 5.674, 23.592], [2.456, 6.895, 27.268], [0.327, 7.342, 19.464], [7.706, 1.688, 25.319], [7.848, 5.804, 21.566], [4.457, 7.295, 17.928], [3.745, 0.71, 21.424], [1.778, 2.751, 18.399], [7.95, 1.883, 19.598], [5.939, 0.986, 23.555], [4.196, 6.94, 25.304], [2.58, 4.592, 22.047], [0.71, 8.188, 26.889], [5.96, 9.334, 27.316], [2.458, 0.284, 25.802], [7.708, 9.661, 25.498], [2.469, 3.187, 23.573], [9.682, 2.95, 23.223], [4.206, 9.665, 25.504], [5.981, 4.723, 21.646], [0.708, 2.941, 26.909], [4.07, 1.793, 23.249], [9.459, 6.891, 27.256], [0.694, 1.779, 19.915], [9.458, 5.522, 25.788], [2.457, 5.528, 25.793], [7.582, 7.066, 23.197], [0.124, 4.955, 18.39], [5.961, 4.088, 27.327], [8.132, 0.791, 21.35], [7.336, 3.428, 22.485], [5.956, 6.894, 27.255], [0.709, 1.693, 25.322], [7.708, 2.939, 26.905], [0.57, 5.39, 21.756], [0.784, 8.445, 21.935], [9.456, 9.331, 27.314], [5.448, 5.319, 19.676], [0.913, 1.888, 23.22], [9.459, 0.278, 25.797], [9.944, 2.974, 15.905], [7.706, 6.934, 25.3], [4.816, 7.209, 20.008], [9.497, 0.413, 23.659], [9.899, 1.413, 16.525], [4.499, 0.412, 19.882], [3.405, 8.486, 22.861], [0.514, 0.708, 21.6], [0.848, 0.633, 16.195], [1.622, 2.907, 21.253], [7.912, 8.783, 18.756], [4.763, 3.764, 17.662], [2.253, 5.872, 23.622], [5.263, 9.368, 19.906], [5.119, 8.006, 16.431], [3.711, 5.835, 12.857], [3.34, 10.972, 18.664], [9.15, 8.258, 23.231], [6.807, 7.492, 19.156], [1.826, 8.325, 17.487], [9.675, 1.48, 18.385], [4.472, 3.406, 22.022], [2.944, 8.15, 20.015], [7.034, 3.677, 20.017], [6.61, 8.763, 16.901], [2.388, 5.148, 16.905], [4.653, 7.473, 23.239], [4.084, 9.17, 15.82], [0.844, 10.138, 19.347], [5.949, 7.562, 21.732], [6.271, 4.201, 18.256], [5.374, 6.836, 15.266], [4.095, 6.011, 21.696], [1.469, 8.505, 19.104], [1.747, 4.53, 18.314], [2.477, 0.602, 23.698], [7.502, 10.491, 18.668], [9.119, 8.362, 17.686], [7.313, 2.828, 17.783]]}, "run_times": ["melt and quench of 2 cells with the learned potential PET-MAD, 64 runs (180 atoms): 2,883 to 8,793 s each on 4 vCPUs (AMD EPYC, Intel Xeon).", "r²SCAN relaxation, 114 runs (180 atoms): 167 to 1,161 s each on 16 vCPUs (AMD EPYC, Intel Xeon).", "HSE06 single point, 4 runs (180 atoms): 916 to 1,909 s each on 16 vCPUs (AMD EPYC, Intel Xeon).", "r²SCAN relaxation (180 atoms): 895 s on 16 vCPUs (AMD EPYC)."]}